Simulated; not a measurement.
{"formula": "Ba2RuO5(OH)", "space_group": "Cm", "property": "Mössbauer parameters", "of": {"nucleus": "99Ru"}, "method": {"name": "r²SCAN", "program": "dft", "known_error": "In our tests its isomer shifts missed 11 measured ones by 0.06 mm/s on average, of a range of 1.9."}, "notes": ["The parameters are for atoms at rest. Velocities are for the γ ray of 89.4 keV. The coupling is eQVzz, for the excited level's tabulated quadrupole moment Q of +231 mb (Stone, IAEA, INDC(NDS)-0833, 2021).", "The hyperfine field rests on the calculated magnetic order, leaves out its orbital and dipolar parts, which can be as large, and isn't given as a value. In our tests on two oxides, with parallel spins, it was 0.9 and 2.9 times the measured one.", "The isomer shift is against Ru metal, from the density at the nucleus by a straight line that is fitted to the measured shifts of 11 sites. Four of those are complex ions, which we calculated in salts of our own choice. We haven't compared this nucleus's calculated couplings with measured ones.", "The gradients are those of the magnetic state, whose order, uneven filling of the orbitals or slight distortion can give a site a gradient or an asymmetry that the structure's symmetry forbids.", "The gradient at Ru depends on how its open d shell is filled, which spin–orbit coupling, left out here, can change. In our tests on four salts of Fe with nearly degenerate d orbitals, the splittings were mostly 1.6 to 3 times too large.", "The remaining notes are on the crystal's structure and ground state.", "r²SCAN can choose the wrong magnetic order, or give one to a crystal that really has none."], "caution": "The crystal's structure or ground state is in some doubt; see the notes after the results.", "values": {"sites": {"Ru": {"isomer_shift_mm_per_s": 0.62, "quadrupole_coupling_mm_per_s": -0.87, "Vzz_1e21_V_per_m2": -11.2, "asymmetry": 0.76, "Vzz_axis": "along b (towards a neighbouring O)", "contact_hyperfine_field_T": null}}}, "structure": {"cell": {"a": 8.009, "b": 8.941, "c": 5.482, "beta": 133.36}, "sites": [["Ba", "4b", 0, 0.2383, 0], ["Ru", "2a", 0.4962, 0, 0.4972], ["O", "2a", 0.2482, 0, 0.4412], ["O", "2a", 0.3758, 0, 0.0773], ["O", "2a", 0.7207, 0, 0.9507], ["O", "2a", 0.819, 0, 0.6008], ["O", "4b", 0.003, 0.2877, 0.498], ["H", "2a", 0.8191, 0, 0.4242]], "relaxed_in": "r²SCAN", "starting_structure": "a calculated one from the Alexandria database"}, "ground_state": {"method": "r²SCAN", "program": "dft", "energy_above_hull_meV_per_atom": 29, "magnetic_order": "antiferromagnetic"}, "notes_on_the_results": {"notes": ["At Ru the calculation gives a contact hyperfine field of size 15.6 T.", "By Löwdin's projections, Ru's d orbitals hold 5.87 electrons, and dxy + dx²−y² − (dxz + dyz)/2 − dz² is −0.16, with z along the axis of Vzz. These counts move charge from anions to cations, so they compare only between sites with like neighbours, and to about 0.03 electron. A positive imbalance makes Vzz more positive, but uneven p orbitals, which aren't counted, often outweigh it.", "The remaining notes are on the crystal's structure and ground state.", "Without a U, the gap in r²SCAN of a compound with moments on an open d shell can be several times too narrow.", "The ground state leaves out spin–orbit coupling, which is strong on Ru, and can change or remove the moments, and with them the order and any gap."]}, "run_times": {"this_property": ["r²SCAN single point with electric field gradients (20 atoms, 300 k-points, spin-polarised): 68 s on 16 vCPUs (AMD EPYC).", "r²SCAN single point (20 atoms, 300 k-points, spin-polarised): 3.1 min on 16 vCPUs (Intel Xeon).", "Together these used 67 vCPU-minutes."]}}